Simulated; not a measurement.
{"material": "amorphous SiO₂/largely crystalline HfO₂ with an oxide layer of 75% Ba and 25% Ca", "family": "dipole layers between amorphous silica and largely crystalline hafnia", "design": {"dopant": "Ca", "codopant": "Ba", "share": 75}, "added_cations_1e14_per_cm2": {"Ba": 5.44, "Ca": 1.81}, "method": "Learned potentials made this structure. NEP89 quenched the two films, and PET-MAD relaxed them, and then, with every mass set to 25 u, melted the middle of the stack at 5000 K, held it at 3200 K for 4.5 ps, cooled it to 1400 K in 9 ps and then to 100 K, and relaxed it. r²SCAN at 500 eV (PAW, Γ point, dipole correction) then relaxed it for up to 12 steps, towards 0.12 eV/Å. Atoms tagged 0 stayed where the potentials put them, and those tagged 2 moved as one body. The undoped stacks' and crystalline oxides' values were calculated beforehand in the DFT code, with the same PAW files. A threshold shift is the vacuum step of a blank, which is the same stack with a layer of HfO₂, less this stack's.", "check_against_measurements": "This method missed its check: for six elements, differences between mean shifts were 0.32 V off, where 0.25 was allowed and predicting no change gives 0.44. That supports a large change's direction, and not its size. The other quantities are unchecked. No measured shift was compared for Ba. No measured shift was compared for Ca.", "limits": "There is no silicon channel, gate metal or fixed charge, and the layer was put at the interface by hand. The potentials have no explicit long-range electrostatics. PET-MAD's energies favour large dipoles more than r²SCAN's do, so it probably exaggerates differences between layers. The slab's free faces can set its gap. The melt's height is fixed by an assumed volume for each oxide, which the added thickness mostly repeats.", "note": "This is one small glass. Its step scatters from glass to glass by 0.6 to 1.2 V, depending on the layer, so only the mean of many is a prediction. A state's shares are as the DFT code divides it among the atoms, and another division would give other shares.", "zero_of_the_shifts": "The blank only adds HfO₂ to HfO₂, which should shift nothing, yet its vacuum step lies 0.26 ± 0.05 V from that of the stack with no layer, for an unknown cause. So the zero of these shifts is unsure by about that much, and those from the blank were mostly more negative than the measured ones.", "threshold_shift_of_all_cells_V": {"mean": -1.33, "standard_error": 0.085, "cells": 128, "mean_from_the_stack_with_no_layer": -1.065}, "r2SCAN": {"vacuum_step_hafnia_less_silica_eV": -0.192, "slab_gap_eV": 3.84, "highest_filled_state_shares": {"O": 0.94, "Si": 0.0, "Hf": 0.04, "Ba": 0.02, "Ca": 0.01}, "lowest_empty_state_shares": {"O": 0.57, "Si": 0.08, "Hf": 0.03, "Ba": 0.24, "Ca": 0.08}, "threshold_shift_V": -1.352, "largest_force_left_eV_per_angstrom": 0.1, "dopants": {"Ba": {"effective_coordination_number": 5.19, "oxygen_bond_angstrom": 2.688, "share_of_its_oxygens_on_Si": 0.33, "share_of_its_oxygens_on_Hf": 0.7}, "Ca": {"effective_coordination_number": 4.63, "oxygen_bond_angstrom": 2.32, "share_of_its_oxygens_on_Si": 0.22, "share_of_its_oxygens_on_Hf": 0.78}}, "Si_O_Si_bridges": 45, "oxygens_on_one_Si": 6, "O_O_bonds": 0}, "structure_from_the_learned_potentials": {"cell_angstrom": [10.5, 10.5, 30.0], "elements": "O Si Si Si O O O Si O O O O O O O Si O O Si Si O O Si O O Si O O Si O Si O Si O Si O O O Si O O O O O Si Si O O O Si O O O O Si O O Si O O O O O Si O Si O Si Si Si O O O O O Hf O Hf O O Hf Hf Hf Hf Hf O O O Hf O O O O Hf O Hf O O O O O O O O O O O O O Hf O Hf Hf O Hf Hf O O O O Hf Hf O O O Hf O O Hf O Hf Hf Hf O O O Hf O O O O Hf O O O O O O O O Ba Ba Ba Ca Ca Ba O O Ba Ba", "tags": "1110101001101010110001001000111010000111111011110110101010000101001110101111211111112121212222212212122212221221222111112111222111222211221221211111111111111111", "positions_angstrom": [[9.492, 8.984, 12.194], [5.97, 9.703, 10.472], [0.853, 8.783, 14.557], [6.634, 8.382, 7.728], [7.831, 4.488, 14.229], [3.826, 2.789, 9.043], [6.91, 0.377, 11.085], [9.465, 2.589, 8.496], [0.504, 2.255, 8.032], [0.41, 5.837, 11.076], [1.721, 5.633, 9.141], [0.215, 10.23, 7.99], [5.797, 8.63, 11.677], [9.564, 5.928, 6.309], [4.438, 10.268, 10.153], [0.152, 10.073, 6.354], [0.91, 3.257, 10.61], [7.189, 2.561, 12.56], [8.408, 1.641, 6.059], [4.251, 2.934, 7.504], [5.741, 6.997, 7.73], [2.657, 9.837, 12.08], [5.97, 5.375, 7.651], [7.142, 5.053, 6.587], [5.462, 6.196, 11.069], [5.689, 0.572, 6.321], [8.088, 7.968, 7.185], [10.138, 7.206, 8.619], [10.15, 2.531, 11.318], [3.848, 4.426, 16.877], [6.27, 4.889, 10.679], [8.391, 1.663, 7.694], [3.901, 3.153, 10.608], [6.766, 9.087, 9.17], [2.854, 0.858, 6.367], [1.548, 0.157, 5.695], [4.211, 0.313, 5.651], [1.681, 0.655, 10.131], [0.726, 6.834, 9.749], [7.626, 4.89, 11.561], [5.376, 3.581, 11.084], [5.675, 0.716, 13.421], [3.004, 4.425, 11.108], [4.683, 4.481, 7.204], [2.14, 8.282, 11.946], [9.753, 10.387, 12.825], [5.533, 6.992, 13.709], [9.149, 2.33, 10.059], [3.076, 2.492, 6.442], [8.078, 3.886, 12.791], [3.445, 7.36, 12.04], [6.43, 4.784, 9.087], [1.453, 8.101, 10.465], [9.149, 4.119, 8.1], [5.055, 7.27, 12.221], [2.651, 0.53, 7.977], [7.438, 8.692, 15.629], [9.586, 7.378, 7.086], [9.504, 0.503, 5.661], [8.792, 3.213, 5.66], [6.974, 1.133, 5.471], [3.512, 1.842, 11.5], [6.045, 9.573, 6.816], [3.101, 0.362, 10.898], [5.433, 1.809, 7.358], [8.686, 4.574, 6.606], [8.344, 0.474, 13.431], [7.013, 0.943, 12.615], [1.52, 4.743, 10.515], [1.196, 0.878, 8.611], [9.633, 3.516, 12.493], [10.424, 8.464, 6.188], [8.259, 2.468, 20.897], [0.984, 10.477, 19.986], [2.553, 10.424, 17.685], [8.733, 9.25, 16.972], [10.169, 1.268, 22.714], [3.214, 3.585, 20.438], [4.968, 7.932, 20.797], [8.506, 4.946, 20.489], [1.538, 8.472, 17.366], [9.963, 3.551, 20.299], [10.282, 8.979, 20.395], [7.726, 1.23, 19.248], [6.669, 5.047, 24.103], [10.315, 4.772, 18.699], [4.92, 8.999, 24.467], [4.902, 2.558, 20.878], [4.92, 7.631, 22.997], [1.329, 2.816, 20.906], [3.164, 3.797, 22.517], [6.668, 6.515, 22.708], [10.172, 3.797, 22.52], [10.168, 5.046, 24.106], [3.166, 1.268, 22.712], [6.526, 4.274, 20.352], [4.916, 3.75, 24.468], [1.421, 8.996, 24.469], [6.694, 5.991, 19.268], [10.168, 6.516, 22.712], [6.133, 10.465, 19.573], [1.42, 3.749, 24.48], [1.418, 0.939, 24.529], [8.418, 0.942, 24.528], [7.92, 0.551, 17.357], [8.415, 6.194, 24.526], [6.676, 3.795, 22.52], [4.92, 0.94, 24.521], [2.366, 5.178, 19.414], [4.919, 2.381, 22.996], [6.676, 9.044, 22.514], [1.084, 1.204, 18.378], [1.418, 7.631, 22.994], [1.417, 6.192, 24.527], [8.419, 7.633, 22.995], [8.744, 6.275, 18.881], [7.582, 8.222, 18.35], [10.236, 8.195, 15.559], [0.129, 10.32, 17.146], [1.496, 7.673, 20.882], [10.168, 10.293, 24.1], [3.272, 6.846, 20.198], [2.847, 2.386, 18.857], [9.736, 2.074, 18.872], [3.17, 6.517, 22.712], [6.671, 10.296, 24.099], [10.171, 9.045, 22.513], [6.659, 3.007, 18.729], [6.885, 8.7, 20.189], [1.14, 2.812, 16.795], [1.418, 2.384, 23.003], [8.42, 2.385, 23.001], [3.168, 10.292, 24.099], [8.424, 3.751, 24.478], [1.626, 6.469, 16.838], [2.207, 9.037, 15.427], [3.167, 5.045, 24.104], [6.672, 1.267, 22.709], [3.134, 7.918, 18.575], [4.92, 6.193, 24.529], [8.422, 8.999, 24.47], [1.973, 4.666, 17.483], [3.168, 9.044, 22.512], [4.595, 5.152, 20.515], [1.233, 7.905, 13.238], [10.432, 1.115, 11.982], [8.571, 7.661, 20.833], [8.282, 5.733, 17.072], [0.37, 10.296, 14.074], [4.095, 1.534, 15.575], [9.029, 3.396, 16.52], [5.098, 9.641, 15.167], [4.849, 3.142, 13.972], [1.983, 0.918, 15.561], [4.63, 2.406, 17.53], [3.654, 10.383, 20.237], [8.607, 10.1, 20.149], [10.237, 8.035, 18.521], [5.876, 6.366, 16.892], [8.318, 7.234, 13.696]]}, "structure_after_r2SCAN": {"cell_angstrom": [10.5, 10.5, 30.0], "elements": "O Si Si Si O O O Si O O O O O O O Si O O Si Si O O Si O O Si O O Si O Si O Si O Si O O O Si O O O O O Si Si O O O Si O O O O Si O O Si O O O O O Si O Si O Si Si Si O O O O O Hf O Hf O O Hf Hf Hf Hf Hf O O O Hf O O O O Hf O Hf O O O O O O O O O O O O O Hf O Hf Hf O Hf Hf O O O O Hf Hf O O O Hf O O Hf O Hf Hf Hf O O O Hf O O O O Hf O O O O O O O O Ba Ba Ba Ca Ca Ba O O Ba Ba", "tags": "1110101001101010110001001000111010000111111011110110101010000101001110101111211111112121212222212212122212221221222111112111222111222211221221211111111111111111", "positions_angstrom": [[9.421, 8.933, 12.147], [5.947, 9.704, 10.459], [0.778, 8.697, 14.507], [6.634, 8.382, 7.728], [7.746, 4.447, 14.227], [3.826, 2.789, 9.043], [6.885, 0.374, 11.061], [9.465, 2.589, 8.496], [0.504, 2.255, 8.032], [0.397, 5.83, 11.069], [1.693, 5.591, 9.131], [0.215, 10.23, 7.99], [5.746, 8.63, 11.653], [9.564, 5.928, 6.309], [4.419, 10.27, 10.115], [0.152, 10.073, 6.354], [0.887, 3.236, 10.652], [7.153, 2.527, 12.544], [8.408, 1.641, 6.059], [4.251, 2.934, 7.504], [5.741, 6.997, 7.73], [2.649, 9.815, 12.056], [5.97, 5.375, 7.651], [7.142, 5.053, 6.587], [5.457, 6.201, 11.025], [5.689, 0.572, 6.321], [8.088, 7.968, 7.185], [10.138, 7.206, 8.619], [10.11, 2.502, 11.333], [3.776, 4.29, 16.826], [6.259, 4.879, 10.679], [8.391, 1.663, 7.694], [3.89, 3.149, 10.611], [6.766, 9.087, 9.17], [2.854, 0.858, 6.367], [1.548, 0.157, 5.695], [4.211, 0.313, 5.651], [1.673, 0.656, 10.127], [0.723, 6.813, 9.74], [7.613, 4.859, 11.557], [5.36, 3.582, 11.088], [5.613, 0.684, 13.376], [2.982, 4.415, 11.1], [4.683, 4.481, 7.204], [2.121, 8.263, 11.908], [9.69, 10.328, 12.792], [5.483, 6.97, 13.666], [9.133, 2.338, 10.051], [3.076, 2.492, 6.442], [8.029, 3.847, 12.798], [3.416, 7.328, 11.985], [6.43, 4.784, 9.087], [1.457, 8.09, 10.414], [9.149, 4.119, 8.1], [5.023, 7.258, 12.179], [2.651, 0.53, 7.977], [7.354, 8.603, 15.604], [9.586, 7.378, 7.086], [9.504, 0.503, 5.661], [8.792, 3.213, 5.66], [6.974, 1.133, 5.471], [3.5, 1.833, 11.49], [6.045, 9.573, 6.816], [3.095, 0.353, 10.889], [5.433, 1.809, 7.358], [8.686, 4.574, 6.606], [8.289, 0.422, 13.412], [6.964, 0.916, 12.601], [1.493, 4.717, 10.52], [1.196, 0.878, 8.611], [9.591, 3.48, 12.513], [10.424, 8.464, 6.188], [8.184, 2.335, 20.848], [0.902, 10.321, 19.914], [2.492, 10.302, 17.635], [8.656, 9.152, 16.947], [10.096, 1.136, 22.667], [3.146, 3.447, 20.392], [4.888, 7.802, 20.746], [8.434, 4.802, 20.428], [1.477, 8.347, 17.336], [9.896, 3.416, 20.253], [10.203, 8.837, 20.36], [7.642, 1.091, 19.228], [6.596, 4.915, 24.055], [10.27, 4.641, 18.66], [4.847, 8.867, 24.42], [4.839, 2.423, 20.822], [4.847, 7.499, 22.949], [1.257, 2.678, 20.852], [3.091, 3.665, 22.469], [6.596, 6.383, 22.661], [10.099, 3.664, 22.472], [10.095, 4.914, 24.058], [3.094, 1.135, 22.664], [6.456, 4.144, 20.316], [4.843, 3.618, 24.42], [1.348, 8.864, 24.421], [6.621, 5.894, 19.258], [10.095, 6.383, 22.665], [6.05, 10.313, 19.51], [1.348, 3.617, 24.432], [1.345, 0.806, 24.482], [8.346, 0.81, 24.481], [7.847, 0.446, 17.322], [8.342, 6.062, 24.479], [6.603, 3.662, 22.472], [4.847, 0.808, 24.474], [2.316, 5.045, 19.359], [4.846, 2.249, 22.948], [6.603, 8.912, 22.466], [1.008, 1.078, 18.341], [1.345, 7.498, 22.946], [1.344, 6.06, 24.479], [8.346, 7.501, 22.947], [8.672, 6.151, 18.847], [7.517, 8.094, 18.309], [10.135, 8.098, 15.464], [0.07, 10.205, 17.082], [1.408, 7.532, 20.833], [10.096, 10.161, 24.052], [3.194, 6.71, 20.166], [2.774, 2.246, 18.814], [9.664, 1.936, 18.832], [3.097, 6.384, 22.665], [6.598, 10.164, 24.051], [10.098, 8.913, 22.465], [6.598, 2.883, 18.678], [6.803, 8.56, 20.151], [1.06, 2.702, 16.747], [1.345, 2.251, 22.956], [8.348, 2.253, 22.954], [3.095, 10.16, 24.051], [8.351, 3.618, 24.43], [1.553, 6.349, 16.774], [2.123, 8.915, 15.394], [3.095, 4.913, 24.056], [6.599, 1.135, 22.661], [3.062, 7.787, 18.543], [4.847, 6.06, 24.482], [8.349, 8.867, 24.422], [1.896, 4.548, 17.434], [3.095, 8.912, 22.464], [4.528, 5.013, 20.473], [1.191, 7.859, 13.168], [10.366, 1.065, 11.954], [8.507, 7.52, 20.781], [8.184, 5.6, 17.052], [0.315, 10.219, 14.028], [4.014, 1.437, 15.53], [8.93, 3.261, 16.533], [5.019, 9.551, 15.086], [4.757, 3.104, 14.004], [1.903, 0.817, 15.538], [4.564, 2.256, 17.505], [3.57, 10.246, 20.195], [8.524, 9.965, 20.123], [10.166, 7.921, 18.461], [5.791, 6.286, 16.893], [8.246, 7.164, 13.696]]}, "run_times": ["melt and quench of 2 cells with the learned potential PET-MAD, 64 runs (160 atoms): 2,040 to 4,809 s each on 4 vCPUs (AMD EPYC, Intel Xeon).", "r²SCAN relaxation, 128 runs (160 atoms): 93 to 1,182 s each on 16 vCPUs (AMD EPYC, Intel Xeon).", "HSE06 single point, 4 runs (160 atoms): 399 to 710 s each on 16 vCPUs (AMD EPYC, Intel Xeon)."]}